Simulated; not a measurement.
{"formula": "IrAuIn3", "space_group": "P2", "property": "Bader charges", "method": {"name": "r²SCAN, with Bader's analysis of the density", "program": "our DFT code", "known_error": "In our tests on over 100 crystals, our DFT code's and VASP's mean charges of an element differed by 0.01 e in the median, and by about 0.3 e at most, in perchlorates, where our DFT code's match a calculation with all the electrons."}, "notes": ["Sites are numbered by element in the order of the structure's list, and are given only where an element's atoms differ by 0.05 e or more.", "A Bader charge is not an oxidation state: in a salt it's usually smaller, and in an alloy it also counts how the atoms share the space.", "Our own script averages the atoms' charges, and gives any maximum of the density on a bond between two like atoms of a non-metal or metalloid to those atoms.", "Electrons between the atoms, as in an electride, count as an atom's unless the density has a maximum there.", "The values leave out spin–orbit coupling."], "structure": {"cell": {"a": 5.173, "b": 5.259, "c": 8.262, "beta": 91.36}, "sites": [["Ir", "2e", 0.2481, 0, 0.2795], ["Au", "2e", 0.379, 0.636, 0.835], ["In", "1a", 0, 0.8951, 0], ["In", "1c", 0.5, 0.1896, 0], ["In", "2e", 0.1337, 0.4906, 0.2778], ["In", "2e", 0.2518, 0.015, 0.6079]], "relaxed_in": "r²SCAN", "starting_structure": "a calculated one from the Alexandria database"}, "values": {"mean_charges_e": {"Ir": -1.18, "Au": -0.73, "In": 0.64}, "charges_of_unlike_sites_e": {"In1": 0.6, "In2": 0.62, "In3": 0.61, "In4": 0.69}, "mean_basin_volumes_Å3": {"Ir": 24.4, "Au": 25.4, "In": 20.9}}, "ground_state": {"method": "r²SCAN", "program": "our DFT code", "energy_above_hull_meV_per_atom": 106, "magnetic_order": "none"}, "run_times": {"this_property": ["Our DFT code, r²SCAN single point with Bader charges (10 atoms, 392 k-points): 18 s on 16 vCPUs (AMD EPYC)."]}}